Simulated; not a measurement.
{"series": "H that takes the H off one passivated site (at H122, a dangling bond on Si, backed by three Si (a model of the Pb1 centre)) in a stack of Si₄O₅N₂ on Si(001), by that H", "what_changes": "that H", "about": "These values are gathered from the members' own records, and the series may have further members that aren't given here. A pair of members is compared in the methods that have both. The methods disagree on it if two put it in opposite orders, each by more than any stated margin, and it's otherwise too close to tell if one is within that margin. Signs are counted likewise. A percentage is null where the mean size is within the margin. Agreement between methods doesn't show that they're right.", "quantities": [{"quantity": "the barrier from the start, in eV", "methods_and_checks": ["Plane-wave PAW DFT, with waves that fade out about a cutoff of 510 eV and end at 561, the one k-point (¼, ¼, ¼) and 0.01 eV of Gaussian smearing. A learned potential proposed each route, and r²SCAN and HSE06 each relaxed its ends and its elastic band, unless a member's note says otherwise. The other hybrids are single points on HSE06's path, and the other functionals on r²SCAN's. Each member has its own lowest route, so the partner atoms can differ, as well as what the series changes. A route has a start and an end. Each is this route's own local minimum, with the reactants or the products side by side, and their lowest form can lie well under it. A site alone was relaxed once from the clean stack's structure, with no search for lower forms. Against 10 measured activation energies of H₂'s reaction with dangling bonds and of the H's loss, with zero-point terms, HSE06 was 0.35 eV off on average (16% of their size). That missed our marks, but beat predicting no change between like cases. The others' mean misses were: HISS 0.36 eV (17%), r²SCAN 0.39 eV (18%). At the Si and Ge of a channel, its barriers counted from H₂ in the gas were on average 0.33 eV too low (21%), and its energies to free an H atom 0.48 eV too high (18%). Some of the measured barriers count from H₂ dissolved in the oxide, which could move that first error by 0.1 eV (6%) either way. Those are all in Si, SiGe, SiC or SiO₂, and no other material's, passivant's or step's energy was checked."], "members": [{"member": "H in a bond of the channel, with the charge +1", "note": "The step is Si–H + H in a bond of the channel → bare Si + H₂, in a cell of charge +1. In HSE06 and r²SCAN the end's H₂ is stretched, so it is bound to the site and not free. In r²SCAN another route's start, with the reactants placed otherwise, lies 0.21 eV under this one's, so the barrier from there is that much higher.", "HSE06": 0.59, "HISS": 0.74, "r²SCAN": 0.55}, {"member": "H in a bond of the channel, with the charge −1", "note": "The step is Si–H + H in a bond of the channel → bare Si + H₂, in a cell of charge −1. In HSE06 and r²SCAN H238 starts on Si4 alone, and not midway in a bond.", "HSE06": 1.41, "HISS": 1.68, "r²SCAN": 1.31}, {"member": "a proton on an anion", "note": "The step is Si–H + H on an anion → bare Si + H₂, in a cell of charge +1. In HSE06 and r²SCAN the end's H₂ is stretched, so it is bound to the site and not free.", "HSE06": 0.55, "HISS": 0.62, "r²SCAN": 0.48}], "agreement": {"margin": 0.05, "all methods": {"on_each_member's_sign": {"agree": 3, "disagree": 0}, "on_each_pair's_order": {"agree": 2, "disagree": 0, "too_close_to_tell": 1}}, "HISS against HSE06": {"on_each_member's_sign": {"agree": 3, "disagree": 0}, "on_each_pair's_order": {"agree": 2, "disagree": 0, "too_close_to_tell": 1}, "mean_difference": 0.163, "mean_absolute_difference_as_percent_of_the_mean_size": 19.2, "mean_absolute_difference_in_changes_between_members_as_percent_of_their_mean_size": 23.3}, "r²SCAN against HSE06": {"on_each_member's_sign": {"agree": 3, "disagree": 0}, "on_each_pair's_order": {"agree": 2, "disagree": 0, "too_close_to_tell": 1}, "mean_difference": -0.07, "mean_absolute_difference_as_percent_of_the_mean_size": 8.2, "mean_absolute_difference_in_changes_between_members_as_percent_of_their_mean_size": 7.0}}}, {"quantity": "the reverse barrier, in eV", "methods_and_checks": ["Plane-wave PAW DFT, with waves that fade out about a cutoff of 510 eV and end at 561, the one k-point (¼, ¼, ¼) and 0.01 eV of Gaussian smearing. A learned potential proposed each route, and r²SCAN and HSE06 each relaxed its ends and its elastic band, unless a member's note says otherwise. The other hybrids are single points on HSE06's path, and the other functionals on r²SCAN's. Each member has its own lowest route, so the partner atoms can differ, as well as what the series changes. A route has a start and an end. Each is this route's own local minimum, with the reactants or the products side by side, and their lowest form can lie well under it. A site alone was relaxed once from the clean stack's structure, with no search for lower forms. Against 10 measured activation energies of H₂'s reaction with dangling bonds and of the H's loss, with zero-point terms, HSE06 was 0.35 eV off on average (16% of their size). That missed our marks, but beat predicting no change between like cases. The others' mean misses were: HISS 0.36 eV (17%), r²SCAN 0.39 eV (18%). At the Si and Ge of a channel, its barriers counted from H₂ in the gas were on average 0.33 eV too low (21%), and its energies to free an H atom 0.48 eV too high (18%). Some of the measured barriers count from H₂ dissolved in the oxide, which could move that first error by 0.1 eV (6%) either way. Those are all in Si, SiGe, SiC or SiO₂, and no other material's, passivant's or step's energy was checked."], "members": [{"member": "H in a bond of the channel, with the charge +1", "note": "The step is Si–H + H in a bond of the channel → bare Si + H₂, in a cell of charge +1. In HSE06 and r²SCAN the end's H₂ is stretched, so it is bound to the site and not free. In r²SCAN another route's start, with the reactants placed otherwise, lies 0.21 eV under this one's, so the barrier from there is that much higher.", "HSE06": 0.49, "HISS": 0.58, "r²SCAN": 0.42}, {"member": "H in a bond of the channel, with the charge −1", "note": "The step is Si–H + H in a bond of the channel → bare Si + H₂, in a cell of charge −1. In HSE06 and r²SCAN H238 starts on Si4 alone, and not midway in a bond.", "HSE06": 0.52, "HISS": 0.64, "r²SCAN": 0.45}, {"member": "a proton on an anion", "note": "The step is Si–H + H on an anion → bare Si + H₂, in a cell of charge +1. In HSE06 and r²SCAN the end's H₂ is stretched, so it is bound to the site and not free.", "HSE06": 0.11, "HISS": 0.12, "r²SCAN": 0.12}], "agreement": {"margin": 0.05, "all methods": {"on_each_member's_sign": {"agree": 3, "disagree": 0}, "on_each_pair's_order": {"agree": 2, "disagree": 0, "too_close_to_tell": 1}}, "HISS against HSE06": {"on_each_member's_sign": {"agree": 3, "disagree": 0}, "on_each_pair's_order": {"agree": 2, "disagree": 0, "too_close_to_tell": 1}, "mean_difference": 0.0733, "mean_absolute_difference_as_percent_of_the_mean_size": 19.6, "mean_absolute_difference_in_changes_between_members_as_percent_of_their_mean_size": 26.8}, "r²SCAN against HSE06": {"on_each_member's_sign": {"agree": 3, "disagree": 0}, "on_each_pair's_order": {"agree": 2, "disagree": 0, "too_close_to_tell": 1}, "mean_difference": -0.0433, "mean_absolute_difference_as_percent_of_the_mean_size": 13.4, "mean_absolute_difference_in_changes_between_members_as_percent_of_their_mean_size": 19.5}}}, {"quantity": "the reaction energy, in eV", "methods_and_checks": ["Plane-wave PAW DFT, with waves that fade out about a cutoff of 510 eV and end at 561, the one k-point (¼, ¼, ¼) and 0.01 eV of Gaussian smearing. A learned potential proposed each route, and r²SCAN and HSE06 each relaxed its ends and its elastic band, unless a member's note says otherwise. The other hybrids are single points on HSE06's path, and the other functionals on r²SCAN's. Each member has its own lowest route, so the partner atoms can differ, as well as what the series changes. A route has a start and an end. Each is this route's own local minimum, with the reactants or the products side by side, and their lowest form can lie well under it. A site alone was relaxed once from the clean stack's structure, with no search for lower forms. Against 10 measured activation energies of H₂'s reaction with dangling bonds and of the H's loss, with zero-point terms, HSE06 was 0.35 eV off on average (16% of their size). That missed our marks, but beat predicting no change between like cases. The others' mean misses were: HISS 0.36 eV (17%), r²SCAN 0.39 eV (18%). At the Si and Ge of a channel, its barriers counted from H₂ in the gas were on average 0.33 eV too low (21%), and its energies to free an H atom 0.48 eV too high (18%). Some of the measured barriers count from H₂ dissolved in the oxide, which could move that first error by 0.1 eV (6%) either way. Those are all in Si, SiGe, SiC or SiO₂, and no other material's, passivant's or step's energy was checked."], "members": [{"member": "H in a bond of the channel, with the charge +1", "note": "The step is Si–H + H in a bond of the channel → bare Si + H₂, in a cell of charge +1. In HSE06 and r²SCAN the end's H₂ is stretched, so it is bound to the site and not free. In r²SCAN another route's start, with the reactants placed otherwise, lies 0.21 eV under this one's, so the barrier from there is that much higher.", "HSE06": 0.1, "HISS": 0.17, "r²SCAN": 0.12}, {"member": "H in a bond of the channel, with the charge −1", "note": "The step is Si–H + H in a bond of the channel → bare Si + H₂, in a cell of charge −1. In HSE06 and r²SCAN H238 starts on Si4 alone, and not midway in a bond.", "HSE06": 0.9, "HISS": 1.04, "r²SCAN": 0.85}, {"member": "a proton on an anion", "note": "The step is Si–H + H on an anion → bare Si + H₂, in a cell of charge +1. In HSE06 and r²SCAN the end's H₂ is stretched, so it is bound to the site and not free.", "HSE06": 0.44, "HISS": 0.5, "r²SCAN": 0.36}], "agreement": {"margin": 0.05, "all methods": {"on_each_member's_sign": {"agree": 3, "disagree": 0}, "on_each_pair's_order": {"agree": 3, "disagree": 0}}, "HISS against HSE06": {"on_each_member's_sign": {"agree": 3, "disagree": 0}, "on_each_pair's_order": {"agree": 3, "disagree": 0}, "mean_difference": 0.09, "mean_absolute_difference_as_percent_of_the_mean_size": 18.8, "mean_absolute_difference_in_changes_between_members_as_percent_of_their_mean_size": 10.0}, "r²SCAN against HSE06": {"on_each_member's_sign": {"agree": 3, "disagree": 0}, "on_each_pair's_order": {"agree": 3, "disagree": 0}, "mean_difference": -0.0367, "mean_absolute_difference_as_percent_of_the_mean_size": 10.4, "mean_absolute_difference_in_changes_between_members_as_percent_of_their_mean_size": 12.5}}}]}